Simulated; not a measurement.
{"formula": "LaAu4GaAl8", "space_group": "I4/mmm", "property": "electric field gradients and quadrupole couplings", "method": {"name": "r²SCAN", "program": "dft", "known_error": "In our tests on 74 crystals, 83 quadrupole couplings of various elements lay typically 10% from the measured ones, and within 25% four times in five, though small ones can be far off."}, "notes": ["Spin–orbit coupling is left out, which can move the gradients at and beside Au. In our tests it moved some heavy elements' by next to nothing, and Bi's in Bi₂Se₃ by over half."], "caution": "Some of these results are doubtful; see the notes after them.", "values": {"sites": null}, "structure": {"cell": {"a": 6.071, "c": 28.763}, "sites": [["La", "4d", 0, 0.5, 0.25], ["Au", "2a", 0, 0, 0], ["Au", "2b", 0, 0, 0.5], ["Au", "4e", 0, 0, 0.2044], ["Au", "8g", 0, 0.5, 0.1032], ["Ga", "4e", 0, 0, 0.2931], ["Al", "16m", 0.2509, 0.2509, 0.3458], ["Al", "16m", 0.2496, 0.2496, 0.4483]], "relaxed_in": "r²SCAN", "starting_structure": "a guess, made by putting other elements into another crystal's structure, and relaxing or resizing it with learned potentials"}, "ground_state": {"method": "r²SCAN", "program": "dft", "energy_above_hull_meV_per_atom": 0, "magnetic_order": "none"}, "notes_on_the_results": {"notes": ["The gradients are for atoms at rest. Vzz is the tensor's principal value of largest size, in 10²¹ V/m², and η its asymmetry. C_Q is the size of eQVzz/h, for ¹⁹⁷Au, which has spin 3/2 and Q = +547 mb (Stone, IAEA, INDC(NDS)-0833, 2021). A site's number counts its element's sites in the structure's order. None is given as a value, since a gradient at Au didn't settle.", "The gradient at Au1 didn't settle, since its Vzz of about −5.02 changes by 2.50 on a coarser mesh of k-points.", "The gradient at Au2 didn't settle, since its Vzz of about −5.68 changes by 1.50 on a coarser mesh of k-points.", "At Au3, Vzz = −7.60 along c (towards a neighbouring Ga) and η = 0, so ¹⁹⁷Au has C_Q = 101 MHz and its NQR line at 50.3 MHz. A coarser mesh of k-points changes it by 19%.", "At Au4, Vzz = +8.83 along c and η = 0.26, so ¹⁹⁷Au has C_Q = 117 MHz and its NQR line at 59.0 MHz. A coarser mesh of k-points changes it by 9%.", "By Löwdin's projections, Au3's d orbitals hold 9.51 electrons, and dxy + dx²−y² − (dxz + dyz)/2 − dz² is 0.00, with z along the axis of Vzz; Au4's d orbitals hold 9.50 electrons, and dxy + dx²−y² − (dxz + dyz)/2 − dz² is −0.01, with z along the axis of Vzz. These counts move charge from anions to cations, so they compare only between sites with like neighbours, and to about 0.03 electron. A positive imbalance makes Vzz more positive, but uneven p orbitals, which aren't counted, often outweigh it.", "Vzz at other sites: La +11.7, Ga −1.76, Al1 +1.18, Al2 −0.20. Vzz at Al2 is unsure, since it changes much with the k-points.", "At another element's site that isn't called unsure, a coarser mesh of k-points may change the gradient by up to a quarter, or by 0.04 × 10²¹ V/m² where it is small."]}, "run_times": {"this_property": ["r²SCAN single point with electric field gradients, 2 runs (28 atoms, 800 eV cutoff): 59 s (100 k-points) and 69 s (243 k-points) on 16 vCPUs (AMD EPYC).", "r²SCAN single point (28 atoms, 243 k-points): 23 s on 16 vCPUs (AMD EPYC).", "Together these used 40 vCPU-minutes."]}}